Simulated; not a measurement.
{"formula": "SrCa2Rh3O8", "space_group": "R3m", "property": "band gap", "method": {"name": "HSE06, without phonons or spin–orbit coupling", "program": "dft", "known_error": "We have no test on such magnets, and in our tests on 44 magnetic insulators of 3d metals HSE06 missed the measured gap by 0.7 eV on average."}, "notes": ["Whether the gap is direct is judged in the zone of the magnetic cell, which is twice as large as the crystal's primitive cell and folds its bands.", "In our tests on eight semiconductors of Ru or Ir, HSE06's gaps were 0.3 eV wider than measured on average, and r²SCAN's were the nearer in six.", "An atomic sphere holds only a third to three quarters of a 4d or 5d ion's spin.", "The remaining notes are on the crystal's structure and ground state.", "Without a U, r²SCAN can turn an insulating oxide or halide with moments into a metal.", "r²SCAN can give a metal moments that are too large, or that the real one lacks, and can choose the wrong order."], "caution": "Some of these results are doubtful; see the notes after them.", "structure": {"cell": {"a": 6.416, "c": 15.828}, "sites": [["Sr", "3a", 0, 0, 0], ["Ca", "3a", 0, 0, 0.24], ["Ca", "3a", 0, 0, 0.6196], ["Rh", "9b", 0.1675, 0.8325, 0.4545], ["O", "3a", 0, 0, 0.3899], ["O", "3a", 0, 0, 0.849], ["O", "9b", 0.1444, 0.8556, 0.7231], ["O", "9b", 0.1831, 0.8169, 0.187]], "relaxed_in": "r²SCAN", "starting_structure": "a calculated one from the Alexandria database"}, "values": {"band_gap_eV": 0.14, "gap_type": "direct", "least_direct_gap_eV": 0.14, "sizes_of_the_largest_moments_within_atomic_spheres_μB": {"Rh": 0.19}}, "ground_state": {"method": "r²SCAN", "program": "dft", "energy_above_hull_meV_per_atom": 86, "band_gap_eV": 0.0, "magnetic_order": "antiferromagnetic", "kind_of_order_is_decided_in_this_method": false}, "notes_on_the_results": {"notes": ["HSE06 can hold up moments and open a false gap in a compound of a 4d or 5d metal that is really a metal, as many ruthenates and molybdates are.", "The remaining notes are on the crystal's structure and ground state.", "The magnetic order is undecided, since the lowest states are too close to rank with confidence."]}, "run_times": {"this_property": ["HSE06 single point with band energies, 3 runs (28 atoms, 49 k-points, spin-polarised): from 2.2 min (bands at 5 k-points) to 2.6 min (bands at 19 k-points) on 32 vCPUs (AMD EPYC), summing to 7.0 min.", "PBEsol+U single point (28 atoms, 16 k-points, spin-polarised): 14 s on 4 vCPUs (AMD EPYC).", "HSE06 single point (28 atoms, 49 k-points, spin-polarised): 64 s on 16 vCPUs (AMD EPYC).", "Together these used 4.0 vCPU-hours."]}}